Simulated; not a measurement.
{"formula": "CaV2O5", "space_group": "Cmcm", "property": "infrared spectrum", "method": {"name": "r²SCAN+U (U = 1 eV on V), from the harmonic vibrations at Γ and the Born charges, with those charges from Berry phases, and with the electronic permittivity in HSE06", "program": "dft", "known_error": "In our tests of r²SCAN on 200 measured infrared and Raman lines of 41 crystals, half of the frequencies were within 1.6% and nine in ten within 7%, soft ones worst, but no intensity was compared with a measurement; none of those tests was on a magnet."}, "notes": ["In our tests HSE06's electronic permittivity was 5% below the measured one in MnO, and 7 to 25% below PBEsol+U's in four oxides.", "By symmetry, the optical modes are 8Ag + 5B1g + 3B2g + 8B3g, seen in Raman spectra alone; 7B1u + 7B2u + 4B3u, seen in infrared spectra alone; and 3Au, seen in neither.", "Only a few kinds of bond are examined in naming a mode's motion, so it may also stretch others.", "The lines are at their harmonic, transverse frequencies. Stability away from Γ wasn't calculated. Intensities are areas, averaged over directions and for a mole of the formula as it's written. A relative one has the largest as 100, and is null where symmetry forbids the line. Brackets give the direction of the field that is absorbed. Only the main shares of the kinetic energy are given.", "The remaining notes are on the crystal's structure and ground state.", "r²SCAN+U can choose the wrong magnetic order, or give one to a crystal that really has none.", "A U can give moments to a compound with one d electron that really has none, as it does the metal SrVO₃, and VO₂, whose ions really pair."], "structure": {"cell": {"a": 3.744, "b": 11.037, "c": 11.163}, "sites": [["Ca", "4c", 0, 0.1016, 0.25], ["V", "8f", 0, 0.203, 0.5962], ["O", "4c", 0, 0.7126, 0.25], ["O", "8f", 0, 0.0577, 0.6181], ["O", "8f", 0, 0.2389, 0.0749]], "relaxed_in": "r²SCAN+U (U = 1 eV on V)", "starting_structure": "a calculated one from the Alexandria database"}, "values": {"infrared_active_lines": 18, "strongest_line_cm-1": 518, "its_intensity_km_per_mol": 1777, "total_intensity_km_per_mol": 5971, "highest_polar_longitudinal_frequency_cm-1": 1077, "lines": [{"frequency_cm-1": 90, "symmetry": "Au", "relative_intensity": null, "raman_active": false, "kinetic_energy": "O 61%, V 39%"}, {"frequency_cm-1": 104, "symmetry": "Ag", "relative_intensity": null, "raman_active": true, "kinetic_energy": "V 41%, O 32%, Ca 27%"}, {"frequency_cm-1": 116, "symmetry": "B2g", "relative_intensity": null, "raman_active": true, "kinetic_energy": "O 87%"}, {"frequency_cm-1": 127, "symmetry": "B1u (∥ c)", "relative_intensity": 0, "raman_active": false, "kinetic_energy": "V 53%, O 47%"}, {"frequency_cm-1": 128, "symmetry": "B1g", "relative_intensity": null, "raman_active": true, "kinetic_energy": "O 68%, V 19%"}, {"frequency_cm-1": 144, "symmetry": "B3g", "relative_intensity": null, "raman_active": true, "kinetic_energy": "O 51%, Ca 27%, V 22%"}, {"frequency_cm-1": 162, "symmetry": "B1g", "relative_intensity": null, "raman_active": true, "kinetic_energy": "Ca 64%, O 36%"}, {"frequency_cm-1": 163, "symmetry": "B3u (∥ a)", "relative_intensity": 1, "raman_active": false, "kinetic_energy": "O 65%, Ca 34%"}, {"frequency_cm-1": 193, "symmetry": "B1u (∥ c)", "relative_intensity": 0, "raman_active": false, "kinetic_energy": "O 57%, Ca 27%, V 16%"}, {"frequency_cm-1": 199, "symmetry": "B2u (∥ b)", "relative_intensity": 0, "raman_active": false, "kinetic_energy": "V 60%, O 36%"}, {"frequency_cm-1": 209, "symmetry": "B3g", "relative_intensity": null, "raman_active": true, "kinetic_energy": "Ca 45%, V 35%, O 19%"}, {"frequency_cm-1": 211, "symmetry": "Au", "relative_intensity": null, "raman_active": false, "kinetic_energy": "O 64%, V 36%"}, {"frequency_cm-1": 231, "symmetry": "B3u (∥ a)", "relative_intensity": 0, "raman_active": false, "kinetic_energy": "O 39%, Ca 34%, V 27%"}, {"frequency_cm-1": 238, "symmetry": "B2u (∥ b)", "relative_intensity": 7, "raman_active": false, "kinetic_energy": "O 63%, Ca 33%"}, {"frequency_cm-1": 244, "symmetry": "Ag", "relative_intensity": null, "raman_active": true, "kinetic_energy": "O 54%, Ca 40%"}, {"frequency_cm-1": 253, "symmetry": "B1u (∥ c)", "relative_intensity": 8, "raman_active": false, "kinetic_energy": "Ca 54%, O 44%"}, {"frequency_cm-1": 289, "symmetry": "B3g", "relative_intensity": null, "raman_active": true, "kinetic_energy": "O 64%, Ca 19%, V 17%"}, {"frequency_cm-1": 297, "symmetry": "B2u (∥ b)", "relative_intensity": 5, "raman_active": false, "kinetic_energy": "O 66%, Ca 26%"}, {"frequency_cm-1": 302, "symmetry": "B1g", "relative_intensity": null, "raman_active": true, "kinetic_energy": "V 73%, O 18%"}, {"frequency_cm-1": 303, "symmetry": "B2g", "relative_intensity": null, "raman_active": true, "kinetic_energy": "V 82%, O 18%"}, {"frequency_cm-1": 313, "symmetry": "Ag", "relative_intensity": null, "raman_active": true, "kinetic_energy": "O 86%"}, {"frequency_cm-1": 338, "symmetry": "B3g", "relative_intensity": null, "raman_active": true, "kinetic_energy": "V 64%, O 35%"}, {"frequency_cm-1": 345, "symmetry": "B3g", "relative_intensity": null, "raman_active": true, "kinetic_energy": "O 78%, V 17%"}, {"frequency_cm-1": 352, "symmetry": "Ag", "relative_intensity": null, "raman_active": true, "kinetic_energy": "O 49%, V 28%, Ca 23%"}, {"frequency_cm-1": 393, "symmetry": "B2u (∥ b)", "relative_intensity": 6, "raman_active": false, "kinetic_energy": "O 75%, Ca 18%"}, {"frequency_cm-1": 410, "symmetry": "Ag", "relative_intensity": null, "raman_active": true, "kinetic_energy": "V 56%, O 37%"}, {"frequency_cm-1": 421, "symmetry": "B1u (∥ c)", "relative_intensity": 3, "raman_active": false, "kinetic_energy": "O 79%, V 21%"}, {"frequency_cm-1": 472, "symmetry": "B1g", "relative_intensity": null, "raman_active": true, "kinetic_energy": "O 82%"}, {"frequency_cm-1": 473, "symmetry": "B3u (∥ a)", "relative_intensity": 59, "raman_active": false, "kinetic_energy": "O 77%"}, {"frequency_cm-1": 481, "symmetry": "Ag", "relative_intensity": null, "raman_active": true, "kinetic_energy": "O 69%, V 30%"}, {"frequency_cm-1": 492, "symmetry": "Au", "relative_intensity": null, "raman_active": false, "kinetic_energy": "O 75%, V 25%"}, {"frequency_cm-1": 500, "symmetry": "B3u (∥ a)", "relative_intensity": 53, "raman_active": false, "kinetic_energy": "O 83%, V 16%"}, {"frequency_cm-1": 516, "symmetry": "B2u (∥ b)", "relative_intensity": 12, "raman_active": false, "kinetic_energy": "O 77%, V 23%"}, {"frequency_cm-1": 518, "symmetry": "B1u (∥ c)", "relative_intensity": 100, "raman_active": false, "kinetic_energy": "O 69%, V 31%"}, {"frequency_cm-1": 549, "symmetry": "B3g", "relative_intensity": null, "raman_active": true, "kinetic_energy": "O 98%"}, {"frequency_cm-1": 555, "symmetry": "Ag", "relative_intensity": null, "raman_active": true, "kinetic_energy": "O 97%"}, {"frequency_cm-1": 571, "symmetry": "B2g", "relative_intensity": null, "raman_active": true, "kinetic_energy": "O 95%"}, {"frequency_cm-1": 578, "symmetry": "B1g", "relative_intensity": null, "raman_active": true, "kinetic_energy": "O 96%"}, {"frequency_cm-1": 620, "symmetry": "B1u (∥ c)", "relative_intensity": 0, "raman_active": false, "kinetic_energy": "O 92%"}, {"frequency_cm-1": 663, "symmetry": "B2u (∥ b)", "relative_intensity": 0, "raman_active": false, "kinetic_energy": "O 72%, V 28%"}, {"frequency_cm-1": 664, "symmetry": "B3g", "relative_intensity": null, "raman_active": true, "kinetic_energy": "O 78%, V 19%"}, {"frequency_cm-1": 951, "symmetry": "B1u (∥ c)", "relative_intensity": 9, "raman_active": false, "kinetic_energy": "O 76%, V 24%", "motion": "stretches V–O"}, {"frequency_cm-1": 986, "symmetry": "B2u (∥ b)", "relative_intensity": 71, "raman_active": false, "kinetic_energy": "O 75%, V 25%", "motion": "stretches V–O"}, {"frequency_cm-1": 990, "symmetry": "B3g", "relative_intensity": null, "raman_active": true, "kinetic_energy": "O 76%, V 24%", "motion": "stretches V–O"}, {"frequency_cm-1": 1011, "symmetry": "Ag", "relative_intensity": null, "raman_active": true, "kinetic_energy": "O 75%, V 25%", "motion": "stretches V–O"}]}, "ground_state": {"method": "r²SCAN+U", "program": "dft", "energy_above_hull_meV_per_atom": 67, "magnetic_order": "antiferromagnetic"}, "notes_on_the_results": {"notes": ["The Born charges, as means over directions and each element's atoms, are 2.59 for Ca, 3.36 for V and −1.86 for O. A line's dipole needn't follow from the mean Born charges, since their principal values run from 2.07 to 3.27 for Ca and from −3.50 to −0.68 for O.", "The remaining notes are on the crystal's structure and ground state.", "The crystal lies 67 meV per atom above another structure of this formula, one from the Materials Project in space group Pmmn."]}, "run_times": {"this_property": ["r²SCAN+U finite-difference Γ-point phonons with their ground state (16 atoms, 80 k-points, spin-polarised): 3.8 min on 16 vCPUs (AMD EPYC).", "r²SCAN+U single point with Berry-phase polarisation, 19 runs (16 atoms, 192 k-points, spin-polarised): 13 to 66 s each on 16 vCPUs, summing to 9.4 min.", "HSE06 single point (16 atoms, 24 k-points, spin-polarised): 89 s on 16 vCPUs (AMD EPYC).", "HSE06 DFPT permittivity and Born charges with their ground state (16 atoms, 24 k-points, further k-points of its own for the field's response, spin-polarised): 3.3 min on 32 vCPUs (AMD EPYC).", "Together these used 5.7 vCPU-hours."]}}